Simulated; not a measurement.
{"formula": "CsIn2Sn2Br7", "space_group": "Imm2", "property": "orbital make-up of the electronic states", "method": {"name": "r²SCAN+rVV10, with Löwdin's projections of the states", "program": "our DFT code", "known_error": "In our tests on 61 crystals, our DFT code and VASP agreed within 0.05 eV on a centre and 1 point on a share nine times in ten, but another choice of orbitals often changes a share by 10 to 60% of itself, and typically moves a centre by 0.1 eV, or by 0.3 for an early metal's d and 0.7 for a metal's p."}, "notes": ["Our DFT code projects the states on free atoms' orbitals, made orthogonal by Löwdin's method, and our own script averages over energy, so counts and shares are approximate.", "A shell's centre is the mean energy of the middle 80% of its filled states, over all its element's atoms, and its marks are the means around their 10% and 90% points. Its count includes its share of the bonds, so a formally empty shell has one too.", "Energies are from the valence-band top, and states are counted down to −17 eV. A shell may have gaps between its marks, so its centre is a mean and needn't be a level. Weight in a distant band can pull a mark far out, and the centre too.", "The shares of the highest filled and the lowest empty state are means over any states that are degenerate with them. Those within 0.3 eV can differ, since a flatter band nearby can outweigh that state.", "The rest of the states lies in shells that aren't named, such as most elements' outer s, or in no orbital, as between the atoms. Most metals' empty p shells aren't projected on, so their neighbours' counts and shares take in part of that weight.", "The empty d shell of Cs isn't projected on, so the other atoms' shares take in part of that weight.", "These states are calculated without spin–orbit coupling, which would split Br 4p, Cs 5p, In 5p and Sn 5p.", "The remaining notes are on the crystal's structure and ground state.", "The gap of a halide in r²SCAN+rVV10 is typically 25 to 35% too narrow, by our tests.", "With spin–orbit coupling a gap in r²SCAN+rVV10 is usually too narrow, so it needn't be nearer the real one than the gap without."], "structure": {"cell": {"a": 5.872, "b": 23.7, "c": 6.356}, "sites": [["Cs", "2a", 0, 0, 0], ["In", "4d", 0, 0.2842, 0.402], ["Sn", "4d", 0, 0.3825, 0.0128], ["Br", "2b", 0, 0.5, 0.1102], ["Br", "4d", 0, 0.1179, 0.5153], ["Br", "4d", 0, 0.2598, 0.8629], ["Br", "4d", 0, 0.4087, 0.6003]], "relaxed_in": "r²SCAN+rVV10", "starting_structure": "a calculated one from the Alexandria database"}, "values": {"filled_shells": {"Cs 5p": {"electrons_per_atom": 6.0, "centre_eV": -8.33, "lower_mark_eV": -8.4, "upper_mark_eV": -8.3}, "In 5s": {"electrons_per_atom": 1.8, "centre_eV": -3.13, "lower_mark_eV": -5.5, "upper_mark_eV": -0.6}, "In 5p": {"electrons_per_atom": 0.9, "centre_eV": null, "lower_mark_eV": null, "upper_mark_eV": -1.8}, "Sn 5s": {"electrons_per_atom": 1.8, "centre_eV": -5.93, "lower_mark_eV": -8.8, "upper_mark_eV": -1.1}, "Sn 5p": {"electrons_per_atom": 1.6, "centre_eV": null, "lower_mark_eV": null, "upper_mark_eV": -1.8}, "Br 4p": {"electrons_per_atom": 5.4, "centre_eV": -3.0, "lower_mark_eV": -4.9, "upper_mark_eV": -1.7}}, "shares_within_0.3_eV_of_the_valence_band_top_percent": {"Br 4p": 45, "In 5s": 30, "Sn 5s": 18, "Sn 5p": 3, "In 5p": 2, "the rest": 2}, "shares_within_0.3_eV_of_the_conduction_band_bottom_percent": {"Sn 5p": 48, "In 5p": 25, "Br 4p": 10, "In 5s": 3, "Sn 5s": 2, "the rest": 12}, "shares_of_the_highest_filled_state_percent": {"Br 4p": 47, "In 5s": 28, "Sn 5s": 20, "In 5p": 2, "Sn 5p": 1, "the rest": 2}, "shares_of_the_lowest_empty_state_percent": {"Sn 5p": 67, "In 5p": 14, "Br 4p": 4, "In 5s": 1, "the rest": 14}}, "ground_state": {"method": "r²SCAN+rVV10", "program": "our DFT code", "energy_above_hull_meV_per_atom": 75, "magnetic_order": "none"}, "notes_on_the_results": {"notes": ["Part of In 5p lies far down, among the s bands, which pull its lower mark down to −15.5 eV, and can pull its centre too, which comes out at −5.13 eV, so neither is given as a value.", "Part of Sn 5p lies far down, among the s bands, which pull its lower mark down to −14.5 eV, and can pull its centre too, which comes out at −4.88 eV, so neither is given as a value.", "The highest energy at which Cs 5p holds most of the states is −8.31 eV, and the next band begins 0.20 eV above that."]}, "run_times": {"this_property": ["Our DFT code, r²SCAN+rVV10 single point with density of states (12 atoms, 5×5×5 k-mesh, 10×10×10 k-mesh for the density of states): 1.9 min on 16 vCPUs (Intel Xeon)."]}}